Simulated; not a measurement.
{"formula": "In5Ga2Bi2", "space_group": "Cmce", "property": "electric field gradients and quadrupole couplings", "method": {"name": "r²SCAN+rVV10", "program": "dft", "known_error": "In our tests on 74 crystals, 83 quadrupole couplings of various elements lay typically 10% from the measured ones, and within 25% four times in five, though small ones can be far off."}, "notes": ["The gradients are for atoms at rest. Vzz is the tensor's principal value of largest size. A coupling is the size of eQVzz/h, for the isotope's tabulated quadrupole moment Q (Stone, IAEA, INDC(NDS)-0833, 2021, and for Bi arXiv:2503.19488). A site's number counts its element's sites in the structure's order. The gradients are calculated with harder PAW data than usual, which can change the gradients at elements other than Bi by about a tenth.", "Spin–orbit coupling is left out, which can move the gradients at and beside In and Bi. In our tests it moved some heavy elements' by next to nothing, and Bi's in Bi₂Se₃ by over half."], "caution": "Some of these results are doubtful; see the notes after them.", "values": {"sites": {"In1": {"Vzz_1e21_V_per_m2": 12.6, "asymmetry": 0.06, "isotope": "115In", "quadrupole_coupling_size_MHz": 235, "highest_NQR_line_MHz": 39.1}, "In2": {"Vzz_1e21_V_per_m2": 3.46, "asymmetry": 0.58, "isotope": "115In", "quadrupole_coupling_size_MHz": 64.6, "highest_NQR_line_MHz": 10.5}, "Ga": {"Vzz_1e21_V_per_m2": -1.76, "asymmetry": 0.12, "isotope": "69Ga", "quadrupole_coupling_size_MHz": 7.29, "highest_NQR_line_MHz": 3.65}, "Bi": {"Vzz_1e21_V_per_m2": -4.38, "asymmetry": 0.58, "Vzz_axis": "along a", "isotope": "209Bi", "quadrupole_coupling_size_MHz": 44.7, "highest_NQR_line_MHz": 7.24}}}, "structure": {"cell": {"a": 16.583, "b": 7.518, "c": 7.504}, "sites": [["In", "4a", 0, 0, 0], ["In", "16g", 0.1238, 0.1777, 0.3237], ["Ga", "8f", 0, 0.123, 0.6233], ["Bi", "8d", 0.2164, 0, 0]], "relaxed_in": "r²SCAN+rVV10", "starting_structure": "a calculated one from the Alexandria database"}, "ground_state": {"method": "r²SCAN+rVV10", "program": "dft", "energy_above_hull_meV_per_atom": 70, "magnetic_order": "none"}, "notes_on_the_results": {"notes": ["At Bi, a coarser mesh of k-points changes the gradient by 16%.", "By Löwdin's projections, Bi's p orbital along the axis of Vzz holds 1.05 electrons, and the two across it 1.04 each on average. These counts move charge from anions to cations, so they compare only between sites with like neighbours, and to about 0.03 electron. In our tests an imbalance of under 0.2 electron followed the gradient poorly.", "At In1, In2 and Ga, a coarser mesh of k-points may change the gradient by up to a quarter, or by 0.04 × 10²¹ V/m² where it is small.", "The remaining notes are on the crystal's structure and ground state.", "Started from a learned potential's guess instead, DFT relaxes the crystal into another form, with space group Cmce and 26.20 Å³ per atom, which is 5 meV per atom lower."]}, "run_times": {"this_property": ["r²SCAN+rVV10 single point with electric field gradients, 2 runs (18 atoms, 800 eV cutoff): 1.8 min (200 k-points) and 3.0 min (420 k-points) on 16 vCPUs (Intel Xeon).", "r²SCAN+rVV10 single point (18 atoms, 200 k-points): 39 s on 16 vCPUs (Intel Xeon).", "Together these used 88 vCPU-minutes."]}}